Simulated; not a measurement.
{"material": "amorphous SiO₂/largely crystalline HfO₂ with an oxide layer of 75% Ce and 25% Lu", "family": "dipole layers between amorphous silica and largely crystalline hafnia", "design": {"dopant": "Lu", "codopant": "Ce", "share": 75}, "added_cations_1e14_per_cm2": {"Ce": 5.44, "Lu": 1.81}, "method": "Learned potentials made this structure. NEP89 quenched the two films, and PET-MAD relaxed them, and then, with every mass set to 25 u, melted the middle of the stack at 5000 K, held it at 3200 K for 4.5 ps, cooled it to 1400 K in 9 ps and then to 100 K, and relaxed it. r²SCAN at 500 eV (PAW, Γ point, dipole correction) then relaxed it for up to 12 steps, towards 0.12 eV/Å. Atoms tagged 0 stayed where the potentials put them, and those tagged 2 moved as one body. The undoped stacks' and crystalline oxides' values were calculated beforehand in the DFT code, with the same PAW files. A threshold shift is the vacuum step of a blank, which is the same stack with a layer of HfO₂, less this stack's.", "check_against_measurements": "This method missed its check: for six elements, differences between mean shifts were 0.32 V off, where 0.25 was allowed and predicting no change gives 0.44. That supports a large change's direction, and not its size. The other quantities are unchecked. No measured shift was compared for Ce. No measured shift was compared for Lu.", "limits": "There is no silicon channel, gate metal or fixed charge, and the layer was put at the interface by hand. The potentials have no explicit long-range electrostatics. PET-MAD's energies favour large dipoles more than r²SCAN's do, so it probably exaggerates differences between layers. The slab's free faces can set its gap. The melt's height is fixed by an assumed volume for each oxide, which the added thickness mostly repeats.", "note": "This is one small glass. Its step scatters from glass to glass by 0.6 to 1.2 V, depending on the layer, so only the mean of many is a prediction. A state's shares are as the DFT code divides it among the atoms, and another division would give other shares.", "zero_of_the_shifts": "The blank only adds HfO₂ to HfO₂, which should shift nothing, yet its vacuum step lies 0.26 ± 0.05 V from that of the stack with no layer, for an unknown cause. So the zero of these shifts is unsure by about that much, and those from the blank were mostly more negative than the measured ones.", "threshold_shift_of_all_cells_V": {"mean": -0.427, "standard_error": 0.062, "cells": 127, "mean_from_the_stack_with_no_layer": -0.159}, "r2SCAN": {"vacuum_step_hafnia_less_silica_eV": -1.51, "slab_gap_eV": 1.244, "highest_filled_state_shares": {"Si": 0.0, "O": 0.86, "Hf": 0.03, "Ce": 0.05, "Lu": 0.06}, "lowest_empty_state_shares": {"Si": 0.0, "O": 0.05, "Hf": 0.0, "Ce": 0.95, "Lu": 0.0}, "threshold_shift_V": -0.423, "largest_force_left_eV_per_angstrom": 0.593, "dopants": {"Ce": {"effective_coordination_number": 4.86, "oxygen_bond_angstrom": 2.219, "share_of_its_oxygens_on_Si": 0.26, "share_of_its_oxygens_on_Hf": 0.67}, "Lu": {"effective_coordination_number": 5.73, "oxygen_bond_angstrom": 2.233, "share_of_its_oxygens_on_Si": 0.77, "share_of_its_oxygens_on_Hf": 0.38}}, "Si_O_Si_bridges": 44, "oxygens_on_one_Si": 9, "O_O_bonds": 0}, "structure_from_the_learned_potentials": {"cell_angstrom": [10.5, 10.5, 29.0], "elements": "Si O O O O Si Si O O O Si O Si O O Si Si O Si Si O O O O O O O Si O O Si O O O O O O O Si O Si Si O O Si O Si O O O O Si O O O O Si O O O Si O O Si O O Si O O Si Si Si O Hf Hf O O O O O O O O Hf O Hf O O O O O Hf O Hf O Hf O O O O O Hf Hf O O Hf Hf O O O O O Hf Hf O O O O Hf Hf O O O O Hf Hf O O O O Hf Hf O O Hf Hf O Hf Hf O O O Hf O O Ce Lu O Ce Ce O Lu O Ce O O O O O Ce Ce O O O O O O", "tags": "00000101101101110010101010110010110000110110010101101101111000011010010022122212111111222121212112212111221211122211112212211211122222211221221111111111111111111111111", "positions_angstrom": [[2.89, 8.423, 5.735], [7.888, 6.806, 6.083], [8.286, 2.009, 7.061], [9.665, 8.575, 5.587], [4.387, 8.602, 5.16], [7.774, 3.417, 14.691], [6.776, 9.222, 8.616], [3.725, 2.279, 10.028], [0.57, 4.876, 12.916], [8.072, 8.752, 7.752], [10.053, 8.735, 11.361], [9.379, 5.01, 10.95], [1.938, 3.24, 6.802], [7.385, 10.489, 9.504], [4.953, 4.295, 9.878], [8.795, 6.084, 9.865], [1.843, 8.073, 8.276], [3.144, 2.26, 6.322], [5.881, 5.392, 10.706], [1.388, 6.0, 6.277], [6.199, 2.109, 10.471], [4.971, 0.527, 5.57], [9.239, 9.332, 12.63], [1.742, 9.541, 5.378], [0.119, 9.236, 17.162], [8.966, 5.626, 8.271], [7.189, 6.072, 10.042], [9.493, 5.107, 12.606], [0.643, 9.047, 7.735], [0.4, 2.81, 6.498], [10.338, 1.07, 10.123], [2.182, 4.626, 6.039], [3.709, 8.784, 11.55], [10.45, 1.448, 17.745], [7.006, 9.18, 5.325], [5.868, 2.868, 6.014], [1.496, 6.551, 7.808], [10.315, 5.756, 5.979], [2.367, 7.881, 11.42], [5.895, 8.511, 9.748], [8.16, 8.385, 6.158], [7.355, 0.994, 10.783], [0.932, 6.793, 15.723], [10.125, 0.452, 6.107], [8.85, 5.644, 6.648], [1.124, 1.958, 10.556], [0.329, 9.528, 6.197], [2.028, 7.973, 9.841], [4.987, 1.571, 8.073], [8.964, 1.548, 10.913], [2.52, 6.456, 12.136], [9.874, 1.693, 7.079], [10.474, 10.002, 10.422], [6.136, 8.473, 12.371], [2.157, 7.042, 5.299], [4.822, 6.595, 10.903], [5.176, 8.146, 11.148], [2.358, 4.144, 11.029], [9.435, 7.56, 10.358], [5.635, 9.435, 7.489], [4.702, 1.822, 6.481], [6.578, 3.609, 8.375], [3.113, 8.473, 7.352], [2.093, 4.935, 12.453], [4.262, 1.853, 13.529], [1.97, 3.516, 8.387], [2.251, 2.958, 9.908], [10.328, 1.296, 8.564], [8.047, 4.34, 6.184], [5.35, 2.775, 9.197], [7.188, 3.207, 6.906], [5.518, 9.542, 5.876], [3.485, 1.96, 22.013], [10.484, 0.489, 23.406], [0.301, 4.53, 19.67], [6.98, 1.959, 22.017], [5.229, 4.447, 23.783], [5.235, 6.888, 23.834], [5.209, 3.064, 20.126], [5.236, 9.696, 23.779], [0.13, 2.454, 13.879], [4.913, 1.581, 16.041], [8.84, 5.304, 19.347], [0.332, 2.694, 15.779], [5.584, 9.092, 15.166], [0.022, 1.216, 19.811], [10.481, 4.487, 21.826], [10.479, 7.21, 22.02], [10.489, 9.738, 21.822], [6.318, 6.958, 17.76], [1.737, 9.693, 23.777], [3.494, 9.756, 19.694], [3.482, 4.488, 21.827], [3.492, 6.562, 19.969], [10.482, 1.962, 22.02], [5.859, 5.409, 16.372], [1.783, 0.296, 19.232], [3.482, 7.208, 22.023], [8.73, 4.447, 23.781], [5.263, 5.789, 20.101], [6.987, 7.206, 22.014], [8.532, 3.553, 18.073], [7.065, 6.308, 19.525], [7.663, 1.77, 14.572], [1.736, 1.635, 23.829], [3.485, 0.489, 23.404], [3.539, 2.932, 15.226], [8.728, 6.891, 23.841], [7.211, 6.334, 15.248], [6.275, 3.907, 15.009], [7.452, 1.861, 17.847], [3.488, 9.733, 21.822], [6.983, 5.74, 23.41], [8.731, 3.077, 22.308], [2.044, 9.471, 15.346], [0.064, 4.053, 17.744], [1.961, 5.524, 19.196], [8.814, 0.116, 19.483], [6.981, 0.491, 23.408], [8.732, 8.327, 22.305], [4.176, 4.128, 16.782], [1.73, 4.443, 23.782], [8.736, 9.7, 23.773], [3.618, 9.851, 17.615], [5.034, 8.394, 16.995], [1.732, 8.324, 22.305], [2.196, 8.237, 20.257], [1.362, 2.893, 20.187], [7.998, 8.06, 19.987], [5.23, 1.64, 23.836], [5.231, 3.079, 22.308], [5.235, 8.325, 22.307], [1.726, 6.885, 23.835], [6.983, 9.736, 21.825], [10.478, 5.739, 23.411], [6.944, 9.79, 19.7], [6.737, 4.448, 18.004], [1.733, 3.077, 22.306], [3.479, 5.738, 23.413], [9.224, 2.864, 19.948], [8.73, 1.64, 23.835], [6.984, 4.484, 21.826], [1.707, 10.5, 17.084], [6.086, 4.637, 12.096], [8.544, 9.049, 15.29], [2.371, 5.82, 16.802], [9.233, 1.0, 13.354], [6.695, 9.546, 17.72], [8.763, 10.456, 17.032], [0.312, 8.592, 14.881], [7.085, 0.607, 12.313], [4.535, 3.245, 11.955], [8.829, 3.593, 15.951], [5.324, 2.381, 18.347], [1.812, 4.097, 15.588], [5.197, 0.448, 19.634], [4.375, 6.696, 15.899], [3.574, 7.352, 18.157], [0.995, 8.413, 12.13], [5.691, 0.499, 14.326], [7.464, 7.784, 13.907], [9.144, 6.6, 13.091], [2.171, 1.696, 16.08], [10.133, 0.566, 15.36], [5.115, 8.435, 20.178], [3.207, 4.233, 13.409], [8.516, 4.022, 13.354]]}, "structure_after_r2SCAN": {"cell_angstrom": [10.5, 10.5, 29.0], "elements": "Si O O O O Si Si O O O Si O Si O O Si Si O Si Si O O O O O O O Si O O Si O O O O O O O Si O Si Si O O Si O Si O O O O Si O O O O Si O O O Si O O Si O O Si O O Si Si Si O Hf Hf O O O O O O O O Hf O Hf O O O O O Hf O Hf O Hf O O O O O Hf Hf O O Hf Hf O O O O O Hf Hf O O O O Hf Hf O O O O Hf Hf O O O O Hf Hf O O Hf Hf O Hf Hf O O O Hf O O Ce Lu O Ce Ce O Lu O Ce O O O O O Ce Ce O O O O O O", "tags": "00000101101101110010101010110010110000110110010101101101111000011010010022122212111111222121212112212111221211122211112212211211122222211221221111111111111111111111111", "positions_angstrom": [[2.89, 8.423, 5.735], [7.888, 6.806, 6.083], [8.286, 2.009, 7.061], [9.665, 8.575, 5.587], [4.387, 8.602, 5.16], [7.673, 2.883, 14.382], [6.776, 9.222, 8.616], [3.819, 2.403, 10.057], [0.565, 4.616, 12.839], [8.072, 8.752, 7.752], [10.127, 8.591, 11.247], [9.305, 4.85, 10.881], [1.938, 3.24, 6.802], [7.446, 10.569, 9.276], [5.174, 4.262, 10.148], [8.831, 6.017, 9.843], [1.843, 8.073, 8.276], [3.144, 2.26, 6.322], [5.916, 5.575, 10.718], [1.388, 6.0, 6.277], [6.311, 2.107, 10.498], [4.971, 0.527, 5.57], [9.197, 8.933, 12.498], [1.742, 9.541, 5.378], [-0.077, 8.499, 16.834], [8.966, 5.626, 8.271], [7.228, 6.215, 10.034], [9.471, 4.772, 12.53], [0.643, 9.047, 7.735], [0.4, 2.81, 6.498], [10.431, 1.027, 10.111], [2.182, 4.626, 6.039], [3.681, 8.741, 11.689], [10.25, 0.7, 17.464], [7.006, 9.18, 5.325], [5.868, 2.868, 6.014], [1.496, 6.551, 7.808], [10.315, 5.756, 5.979], [2.414, 7.733, 11.425], [5.905, 8.721, 9.849], [8.16, 8.385, 6.158], [7.427, 0.924, 10.626], [0.755, 6.067, 15.469], [10.125, 0.452, 6.107], [8.85, 5.644, 6.648], [1.253, 1.861, 10.518], [0.329, 9.528, 6.197], [2.129, 7.938, 9.837], [4.987, 1.571, 8.073], [9.023, 1.449, 10.884], [2.571, 6.322, 12.205], [9.874, 1.693, 7.079], [10.555, 9.955, 10.457], [6.109, 8.316, 12.405], [2.157, 7.042, 5.299], [4.763, 6.698, 10.658], [5.143, 8.191, 11.146], [2.143, 4.295, 10.774], [9.595, 7.426, 10.241], [5.635, 9.435, 7.489], [4.702, 1.822, 6.481], [6.578, 3.609, 8.375], [3.113, 8.473, 7.352], [2.092, 4.757, 12.319], [4.233, 1.428, 13.191], [1.97, 3.516, 8.387], [2.302, 2.968, 9.89], [10.328, 1.296, 8.564], [8.047, 4.34, 6.184], [5.384, 2.759, 9.258], [7.188, 3.207, 6.906], [5.518, 9.542, 5.876], [3.321, 1.159, 21.673], [10.32, -0.311, 23.066], [0.16, 3.768, 19.352], [6.816, 1.159, 21.677], [5.066, 3.646, 23.443], [5.071, 6.088, 23.494], [5.012, 2.282, 19.793], [5.072, 8.896, 23.439], [0.036, 1.919, 13.671], [4.723, 0.856, 15.69], [8.687, 4.535, 19.043], [0.172, 1.974, 15.592], [5.524, 8.592, 15.013], [-0.151, 0.434, 19.486], [10.317, 3.687, 21.486], [10.315, 6.41, 21.68], [10.326, 8.938, 21.482], [6.22, 6.174, 17.513], [1.573, 8.893, 23.437], [3.323, 9.082, 19.412], [3.318, 3.688, 21.487], [3.371, 5.795, 19.607], [10.318, 1.162, 21.68], [5.759, 4.647, 16.152], [1.631, -0.435, 18.911], [3.319, 6.408, 21.683], [8.566, 3.646, 23.441], [5.13, 5.03, 19.85], [6.823, 6.406, 21.674], [8.353, 2.782, 17.805], [6.94, 5.554, 19.309], [7.499, 1.242, 14.256], [1.573, 0.835, 23.489], [3.321, -0.311, 23.064], [3.349, 2.189, 14.922], [8.565, 6.091, 23.501], [7.361, 5.304, 15.167], [6.085, 3.285, 14.443], [7.28, 1.08, 17.529], [3.325, 8.933, 21.482], [6.819, 4.94, 23.07], [8.567, 2.276, 21.968], [1.792, 8.738, 14.975], [-0.097, 3.282, 17.442], [1.819, 4.746, 18.866], [8.639, -0.644, 19.183], [6.818, -0.309, 23.068], [8.568, 7.526, 21.965], [4.044, 3.439, 16.384], [1.566, 3.643, 23.442], [8.573, 8.899, 23.434], [3.396, 8.923, 17.33], [4.948, 7.647, 16.739], [1.568, 7.524, 21.965], [2.093, 7.463, 19.861], [1.194, 2.117, 19.853], [7.87, 7.311, 19.713], [5.066, 0.84, 23.496], [5.068, 2.278, 21.968], [5.072, 7.524, 21.967], [1.562, 6.085, 23.495], [6.819, 8.936, 21.485], [10.314, 4.939, 23.071], [6.803, 9.039, 19.407], [6.534, 3.618, 17.765], [1.569, 2.277, 21.966], [3.316, 4.938, 23.073], [9.049, 2.089, 19.655], [8.567, 0.839, 23.495], [6.82, 3.684, 21.486], [1.532, 9.676, 16.726], [6.184, 5.192, 12.269], [8.328, 8.207, 15.041], [2.178, 5.071, 16.465], [9.139, 0.485, 13.123], [6.566, 8.757, 17.454], [8.564, 9.678, 16.716], [-0.003, 7.822, 14.493], [7.071, 0.228, 12.011], [5.053, 3.249, 12.246], [8.629, 2.928, 15.707], [5.166, 1.622, 18.017], [1.66, 3.35, 15.311], [5.047, -0.296, 19.287], [4.615, 6.112, 15.371], [3.536, 6.327, 17.69], [1.0, 8.201, 12.079], [5.573, -0.126, 13.893], [6.972, 6.85, 13.904], [9.048, 6.21, 13.14], [2.01, 0.946, 15.834], [9.909, -0.082, 15.081], [4.927, 7.67, 19.803], [3.206, 3.92, 13.18], [8.467, 3.575, 13.11]]}, "run_times": ["melt and quench of 2 cells with the learned potential PET-MAD, 64 runs (167 atoms): 2,022 to 11,481 s each on 4 vCPUs (AMD EPYC, Intel Xeon).", "r²SCAN relaxation, 128 runs (167 atoms): 419 to 11,751 s each on 16 vCPUs (AMD EPYC, Intel Xeon).", "HSE06 single point, 4 runs (167 atoms): 603 to 1,278 s each on 16 vCPUs (AMD EPYC, Intel Xeon)."]}